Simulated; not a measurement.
{"formula": "SmCuO2", "space_group": "R-3m", "property": "Bader charges", "method": {"name": "r²SCAN, with Bader's analysis of the density", "program": "our DFT code", "known_error": "In our tests on ten compounds of lanthanides with 4f in the core, our DFT code's charge on the lanthanide was 0.03 to 0.08 e higher than VASP's, and no other element's differed by more."}, "notes": ["A Bader charge is not an oxidation state: in a salt it's usually smaller, and in an alloy it also counts how the atoms share the space.", "Our own script averages the atoms' charges, and gives any maximum of the density on a bond between two like atoms of a non-metal or metalloid to those atoms.", "The remaining notes are on the crystal's structure and ground state.", "Sm is calculated as trivalent, with its 4f electrons held in the core, so their moment and levels are left out. Its PAW file is pslibrary's, regenerated with an added f projector that was set by agreement with VASP.", "r²SCAN binds monovalent Cu in oxides too weakly against divalent Cu and the metal, by about 0.1 eV for each Cu atom in our test against measurement. So it makes Cu₂O unstable against CuO and Cu, though the real one is stable. Sm's empty 4f level may really lie below the conduction band, and narrow the gap.", "r²SCAN puts Cu's and Ag's filled d levels too high, so such a compound's gap is typically 0.8 to 1.5 eV too narrow, and can close."], "structure": {"cell": {"a": 3.664, "c": 17.006}, "sites": [["Sm", "3a", 0, 0, 0], ["Cu", "3b", 0, 0, 0.5], ["O", "6c", 0, 0, 0.3941]], "relaxed_in": "r²SCAN", "starting_structure": "a measured one from the Crystallography Open Database"}, "values": {"mean_charges_e": {"Sm": 2.19, "Cu": 0.53, "O": -1.36}, "mean_basin_volumes_Å3": {"Sm": 16.0, "Cu": 20.5, "O": 14.7}}, "ground_state": {"method": "r²SCAN", "program": "our DFT code", "energy_above_hull_meV_per_atom": 35, "magnetic_order_without_4f_moments": "none"}, "run_times": {"this_property": ["Our DFT code, r²SCAN single point with Bader charges (4 atoms, 700 k-points): 8 s on 4 vCPUs (AMD EPYC)."]}}